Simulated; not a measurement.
{"material": "amorphous SiO₂/largely crystalline HfO₂ with an oxide layer of 50% Ce and 50% W", "family": "dipole layers between amorphous silica and largely crystalline hafnia", "design": {"dopant": "Ce", "codopant": "W", "share": 50}, "added_cations_1e14_per_cm2": {"Ce": 3.63, "W": 3.63}, "method": "Learned potentials made this structure. NEP89 quenched the two films, and PET-MAD relaxed them, and then, with every mass set to 25 u, melted the middle of the stack at 5000 K, held it at 3200 K for 4.5 ps, cooled it to 1400 K in 9 ps and then to 100 K, and relaxed it. r²SCAN at 500 eV (PAW, Γ point, dipole correction) then relaxed it for up to 12 steps, towards 0.12 eV/Å. Atoms tagged 0 stayed where the potentials put them, and those tagged 2 moved as one body. The undoped stacks' and crystalline oxides' values were calculated beforehand in the DFT code, with the same PAW files. A threshold shift is the vacuum step of a blank, which is the same stack with a layer of HfO₂, less this stack's.", "check_against_measurements": "This method missed its check: for six elements, differences between mean shifts were 0.32 V off, where 0.25 was allowed and predicting no change gives 0.44. That supports a large change's direction, and not its size. The other quantities are unchecked. No measured shift was compared for Ce. No measured shift was compared for W.", "limits": "There is no silicon channel, gate metal or fixed charge, and the layer was put at the interface by hand. The potentials have no explicit long-range electrostatics. PET-MAD's energies favour large dipoles more than r²SCAN's do, so it probably exaggerates differences between layers. The slab's free faces can set its gap. The melt's height is fixed by an assumed volume for each oxide, which the added thickness mostly repeats.", "note": "This is one small glass. Its step scatters from glass to glass by 0.6 to 1.2 V, depending on the layer, so only the mean of many is a prediction. A state's shares are as the DFT code divides it among the atoms, and another division would give other shares.", "zero_of_the_shifts": "The blank only adds HfO₂ to HfO₂, which should shift nothing, yet its vacuum step lies 0.26 ± 0.05 V from that of the stack with no layer, for an unknown cause. So the zero of these shifts is unsure by about that much, and those from the blank were mostly more negative than the measured ones.", "threshold_shift_of_all_cells_V": {"mean": -0.465, "standard_error": 0.059, "cells": 124, "mean_from_the_stack_with_no_layer": -0.196}, "r2SCAN": {"vacuum_step_hafnia_less_silica_eV": 0.376, "slab_gap_eV": 0.755, "highest_filled_state_shares": {"O": 0.92, "Si": 0.0, "Hf": 0.05, "Ce": 0.03, "W": 0.0}, "lowest_empty_state_shares": {"O": 0.03, "Si": 0.0, "Hf": 0.0, "Ce": 0.97, "W": 0.0}, "threshold_shift_V": -1.935, "largest_force_left_eV_per_angstrom": 1.65, "dopants": {"Ce": {"effective_coordination_number": 4.21, "oxygen_bond_angstrom": 2.152, "share_of_its_oxygens_on_Si": 0.12, "share_of_its_oxygens_on_Hf": 0.56}, "W": {"effective_coordination_number": 4.54, "oxygen_bond_angstrom": 1.854, "share_of_its_oxygens_on_Si": 0.09, "share_of_its_oxygens_on_Hf": 0.64}}, "Si_O_Si_bridges": 45, "oxygens_on_one_Si": 6, "O_O_bonds": 0}, "structure_from_the_learned_potentials": {"cell_angstrom": [10.5, 10.5, 30.0], "elements": "O O Si O O O O Si Si O O Si O O O Si O O Si Si Si O O Si O O O Si O O Si Si O O O O O Si Si O O O Si Si O O Si O O Si O O O O O O O O O Si O Si Si O O O O Si Si O O Si O Hf O Hf O Hf Hf O O Hf Hf O O O O Hf O O O O O O O Hf O Hf O Hf O Hf O O Hf O O Hf O O O Hf O Hf O O O O O Hf O O O Hf O O O O Hf Hf O Hf Hf Hf O O O Hf O O O O O Hf Ce Ce Ce W O W O O O Ce O O O O W O W O O O O O O O O O O O", "tags": "0111010001010011100100100000110011000100101011101110101000011010111101111122111211212222112221121111121221112222222211111211121212211212222112221111111111111111111111111111", "positions_angstrom": [[2.293, 9.936, 7.14], [7.649, 0.722, 10.157], [4.387, 5.745, 11.62], [3.016, 5.207, 10.836], [10.026, 10.475, 7.345], [9.382, 5.633, 11.574], [7.614, 9.796, 6.036], [3.198, 8.731, 6.546], [0.568, 2.601, 8.613], [1.043, 9.368, 19.441], [9.346, 1.275, 5.248], [2.449, 10.327, 12.924], [1.461, 1.271, 8.621], [9.196, 4.045, 5.38], [5.098, 1.951, 12.333], [6.675, 6.116, 9.701], [3.728, 6.6, 12.8], [6.15, 9.936, 8.192], [1.002, 10.329, 8.04], [7.114, 4.514, 14.726], [3.392, 6.002, 7.422], [3.493, 7.612, 7.699], [7.69, 4.807, 13.203], [0.441, 7.893, 5.746], [5.853, 1.203, 6.23], [0.282, 7.858, 7.387], [1.754, 5.787, 7.488], [6.083, 5.442, 6.688], [7.947, 7.144, 9.846], [4.969, 0.35, 10.333], [0.398, 6.431, 8.198], [9.341, 2.633, 6.169], [7.253, 4.755, 10.403], [3.755, 2.749, 10.163], [2.081, 8.043, 5.474], [0.166, 2.857, 7.071], [4.703, 9.292, 6.064], [3.024, 4.07, 9.639], [6.062, 10.117, 6.576], [10.09, 9.16, 5.164], [3.435, 3.416, 13.79], [6.029, 2.026, 8.691], [4.939, 3.266, 13.26], [9.2, 10.286, 5.94], [0.75, 9.534, 9.498], [1.469, 3.777, 9.277], [0.18, 9.642, 11.027], [9.614, 5.577, 7.602], [9.911, 0.544, 11.294], [4.129, 1.486, 11.128], [9.705, 2.402, 9.447], [6.267, 6.156, 8.13], [5.194, 4.506, 12.224], [4.55, 5.86, 6.221], [3.593, 9.26, 13.162], [10.116, 6.56, 5.234], [7.469, 5.895, 5.914], [5.995, 3.833, 6.691], [8.076, 2.392, 7.149], [6.235, 0.575, 9.367], [1.227, 9.432, 12.242], [9.087, 5.544, 6.025], [8.916, 1.638, 10.632], [3.85, 4.76, 8.392], [9.711, 8.33, 11.35], [3.721, 9.386, 15.739], [5.364, 6.531, 10.578], [9.355, 6.955, 10.603], [6.465, 2.39, 7.174], [8.554, 2.872, 11.645], [0.235, 6.629, 9.76], [8.181, 4.455, 11.735], [7.763, 7.499, 20.045], [5.685, 5.939, 17.284], [4.67, 0.574, 22.826], [8.162, 1.836, 24.405], [3.612, 1.847, 16.285], [9.527, 8.71, 19.737], [1.141, 5.674, 20.681], [6.408, 2.987, 24.834], [3.032, 10.338, 18.09], [4.531, 0.994, 20.621], [9.908, 4.422, 23.303], [2.816, 7.07, 20.67], [4.669, 5.824, 22.821], [9.915, 0.545, 24.779], [1.159, 0.579, 22.822], [4.664, 7.083, 24.402], [0.225, 6.33, 16.538], [8.883, 9.132, 17.914], [9.918, 8.237, 24.832], [8.165, 8.552, 23.019], [4.667, 8.551, 23.014], [7.734, 5.441, 18.247], [2.035, 7.188, 14.796], [4.663, 1.836, 24.405], [4.755, 1.948, 18.789], [2.941, 8.738, 19.567], [4.379, 4.907, 18.734], [4.141, 7.819, 14.47], [9.897, 0.885, 19.145], [1.16, 1.836, 24.404], [4.095, 6.631, 16.173], [1.159, 3.303, 23.012], [1.161, 7.087, 24.399], [2.588, 1.88, 20.291], [9.894, 4.71, 21.222], [8.229, 5.519, 20.345], [6.419, 0.546, 24.777], [4.662, 3.298, 23.01], [2.912, 5.794, 24.764], [9.915, 9.674, 23.306], [8.158, 5.829, 22.822], [2.911, 4.417, 23.3], [8.159, 3.302, 23.014], [1.154, 5.827, 22.819], [6.041, 8.453, 14.437], [3.013, 4.547, 21.126], [7.71, 10.08, 20.06], [8.258, 1.445, 20.678], [1.178, 1.599, 16.634], [2.912, 8.234, 24.83], [6.389, 5.024, 21.064], [4.548, 5.806, 20.57], [10.225, 6.855, 19.942], [6.413, 5.794, 24.778], [9.977, 9.78, 21.331], [6.412, 8.236, 24.836], [5.607, 1.831, 16.959], [6.418, 9.669, 23.308], [8.17, 0.578, 22.824], [0.909, 0.692, 20.721], [6.529, 8.808, 18.966], [6.411, 4.421, 23.305], [4.914, 9.657, 19.91], [9.91, 2.988, 24.832], [2.912, 0.545, 24.773], [8.164, 7.084, 24.406], [2.911, 2.986, 24.83], [2.823, 10.004, 21.203], [10.036, 1.966, 21.372], [1.164, 8.554, 23.008], [9.909, 5.795, 24.774], [2.915, 9.67, 23.305], [9.664, 0.414, 17.158], [1.854, 2.935, 15.063], [2.87, 3.336, 18.678], [8.224, 3.651, 17.639], [9.928, 3.422, 17.464], [1.935, 6.397, 16.546], [2.362, 4.587, 16.531], [6.519, 7.948, 17.019], [5.175, 7.208, 19.137], [1.285, 6.27, 12.873], [1.332, 4.577, 19.051], [6.035, 3.28, 14.433], [6.136, 10.318, 17.529], [6.375, 5.786, 15.328], [6.634, 9.531, 15.794], [8.314, 4.031, 15.67], [2.512, 0.062, 16.412], [8.322, 9.871, 15.457], [1.016, 9.606, 16.383], [7.74, 1.842, 17.303], [2.762, 0.893, 11.714], [6.288, 1.704, 21.08], [8.131, 3.308, 19.531], [2.056, 0.67, 14.26], [6.113, 3.801, 17.12], [0.875, 4.641, 13.731], [2.304, 7.378, 17.985], [5.912, 0.594, 15.242]]}, "structure_after_r2SCAN": {"cell_angstrom": [10.5, 10.5, 30.0], "elements": "O O Si O O O O Si Si O O Si O O O Si O O Si Si Si O O Si O O O Si O O Si Si O O O O O Si Si O O O Si Si O O Si O O Si O O O O O O O O O Si O Si Si O O O O Si Si O O Si O Hf O Hf O Hf Hf O O Hf Hf O O O O Hf O O O O O O O Hf O Hf O Hf O Hf O O Hf O O Hf O O O Hf O Hf O O O O O Hf O O O Hf O O O O Hf Hf O Hf Hf Hf O O O Hf O O O O O Hf Ce Ce Ce W O W O O O Ce O O O O W O W O O O O O O O O O O O", "tags": "0111010001010011100100100000110011000100101011101110101000011010111101111122111211212222112221121111121221112222222211111211121212211212222112221111111111111111111111111111", "positions_angstrom": [[2.293, 9.936, 7.14], [7.671, 0.761, 10.144], [4.416, 5.69, 11.621], [3.058, 5.217, 10.807], [10.026, 10.475, 7.345], [9.313, 5.684, 11.558], [7.614, 9.796, 6.036], [3.198, 8.731, 6.546], [0.568, 2.601, 8.613], [0.774, 9.84, 19.228], [9.346, 1.275, 5.248], [2.429, 10.154, 12.871], [1.461, 1.271, 8.621], [9.196, 4.045, 5.38], [5.087, 1.868, 12.323], [6.669, 6.128, 9.694], [3.812, 6.415, 12.914], [6.15, 9.936, 8.192], [1.002, 10.329, 8.04], [6.85, 4.786, 14.602], [3.392, 6.002, 7.422], [3.493, 7.612, 7.699], [7.525, 4.952, 13.112], [0.441, 7.893, 5.746], [5.853, 1.203, 6.23], [0.282, 7.858, 7.387], [1.754, 5.787, 7.488], [6.083, 5.442, 6.688], [7.928, 7.161, 9.797], [5.008, 0.305, 10.307], [0.398, 6.431, 8.198], [9.341, 2.633, 6.169], [7.259, 4.743, 10.32], [3.701, 2.685, 10.177], [2.081, 8.043, 5.474], [0.166, 2.857, 7.071], [4.703, 9.292, 6.064], [3.034, 4.053, 9.65], [6.062, 10.117, 6.576], [10.09, 9.16, 5.164], [3.355, 3.434, 13.534], [6.029, 2.026, 8.691], [4.898, 3.233, 13.161], [9.2, 10.286, 5.94], [0.732, 9.55, 9.492], [1.482, 3.776, 9.258], [0.099, 9.678, 10.993], [9.614, 5.577, 7.602], [9.915, 0.616, 11.294], [4.134, 1.403, 11.105], [9.701, 2.45, 9.45], [6.267, 6.156, 8.13], [5.233, 4.39, 12.056], [4.55, 5.86, 6.221], [3.253, 8.813, 13.231], [10.116, 6.56, 5.234], [7.469, 5.895, 5.914], [5.995, 3.833, 6.691], [8.076, 2.392, 7.149], [6.263, 0.576, 9.361], [1.094, 9.396, 12.236], [9.087, 5.544, 6.025], [8.904, 1.706, 10.641], [3.85, 4.76, 8.392], [9.605, 8.399, 11.262], [3.69, 9.374, 15.708], [5.382, 6.534, 10.61], [9.323, 6.976, 10.58], [6.465, 2.39, 7.174], [8.537, 2.933, 11.667], [0.215, 6.652, 9.752], [8.129, 4.522, 11.702], [7.648, 7.748, 19.901], [5.551, 6.035, 17.34], [4.434, 0.928, 22.63], [7.926, 2.189, 24.208], [3.488, 1.942, 16.067], [9.305, 9.053, 19.594], [0.965, 6.008, 20.458], [6.172, 3.34, 24.637], [2.826, 10.666, 17.913], [4.321, 1.233, 20.386], [9.672, 4.775, 23.106], [2.65, 7.411, 20.47], [4.433, 6.177, 22.624], [9.679, 0.899, 24.583], [0.923, 0.933, 22.625], [4.428, 7.437, 24.206], [0.092, 6.57, 16.493], [8.618, 9.33, 17.747], [9.682, 8.59, 24.636], [7.929, 8.905, 22.822], [4.431, 8.904, 22.817], [7.543, 5.686, 18.135], [2.058, 7.066, 14.908], [4.427, 2.189, 24.209], [4.57, 2.162, 18.529], [2.646, 9.12, 19.398], [4.273, 5.029, 18.695], [4.254, 7.569, 14.659], [9.543, 1.144, 18.932], [0.924, 2.19, 24.207], [3.822, 6.595, 16.412], [0.923, 3.657, 22.816], [0.925, 7.44, 24.202], [2.369, 2.235, 20.013], [9.704, 5.087, 20.956], [7.947, 5.8, 20.232], [6.183, 0.899, 24.58], [4.426, 3.651, 22.814], [2.675, 6.148, 24.568], [9.679, 10.027, 23.109], [7.922, 6.183, 22.625], [2.674, 4.77, 23.103], [7.923, 3.656, 22.818], [0.918, 6.18, 22.622], [5.919, 8.685, 14.214], [2.717, 4.856, 20.922], [7.43, 10.28, 19.92], [8.038, 1.649, 20.524], [0.993, 1.753, 16.314], [2.676, 8.587, 24.634], [6.155, 5.263, 20.936], [4.307, 6.087, 20.456], [10.238, 7.324, 19.754], [6.177, 6.148, 24.582], [9.686, 10.231, 21.137], [6.176, 8.589, 24.639], [5.506, 2.033, 16.725], [6.182, 10.023, 23.111], [7.934, 0.932, 22.627], [0.664, 1.096, 20.54], [6.345, 9.025, 18.76], [6.175, 4.774, 23.108], [4.682, 9.877, 19.658], [9.674, 3.341, 24.636], [2.676, 0.898, 24.576], [7.928, 7.437, 24.21], [2.675, 3.339, 24.634], [2.596, 10.4, 21.01], [9.811, 2.383, 21.094], [0.928, 8.907, 22.812], [9.673, 6.149, 24.578], [2.679, 10.023, 23.109], [9.564, 0.542, 16.953], [1.76, 3.048, 14.82], [2.796, 3.511, 18.373], [8.125, 3.888, 17.507], [9.838, 3.753, 17.408], [1.728, 6.382, 16.887], [2.21, 4.521, 16.328], [6.24, 8.152, 16.784], [5.163, 7.314, 19.028], [1.387, 6.668, 13.062], [1.506, 5.414, 18.501], [5.933, 3.392, 14.385], [6.076, 10.576, 17.331], [5.841, 6.003, 15.003], [6.498, 9.729, 15.579], [8.055, 4.593, 15.639], [2.468, 0.135, 16.161], [8.188, 10.074, 15.236], [0.919, 9.761, 16.149], [7.675, 2.154, 16.916], [2.834, 0.637, 11.63], [6.062, 1.937, 20.837], [7.873, 3.506, 19.328], [2.123, 0.632, 14.124], [5.896, 4.005, 16.982], [0.918, 4.878, 13.525], [2.145, 7.91, 17.8], [5.761, 0.79, 15.028]]}, "run_times": ["melt and quench of 2 cells with the learned potential PET-MAD, 64 runs (172 atoms): 3,196 to 5,453 s each on 4 vCPUs (AMD EPYC).", "r²SCAN relaxation, 128 runs (172 atoms): 432 to 8,788 s each on 16 vCPUs (AMD EPYC, Intel Xeon).", "HSE06 single point, 4 runs (172 atoms): 599 to 1,943 s each on 16 vCPUs (AMD EPYC, Intel Xeon)."]}